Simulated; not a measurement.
{"formula": "CoPd6Zn5", "space_group": "Immm", "property": "Bader charges", "method": {"name": "r²SCAN, with Bader's analysis of the density", "program": "our DFT code", "known_error": "In our tests on over 100 crystals, our DFT code's and VASP's mean charges of an element differed by 0.01 e in the median, and by about 0.3 e at most, in perchlorates, where our DFT code's match a calculation with all the electrons."}, "notes": ["A Bader charge is not an oxidation state: in a salt it's usually smaller, and in an alloy it also counts how the atoms share the space.", "Our own script averages the atoms' charges, and gives any maximum of the density on a bond between two like atoms of a non-metal or metalloid to those atoms.", "The remaining notes are on the crystal's structure and ground state.", "r²SCAN puts the magnetic metals Cr, Fe and Co too low in energy beside many of their compounds, so one that has been made can seem unstable, most of all where that element is among its competing phases.", "r²SCAN can give a metal moments that are too large, or that the real one lacks, and can choose the wrong order."], "caution": "Some of these results are doubtful; see the notes after them.", "values": {"mean_charges_e": null}, "structure": {"cell": {"a": 4.087, "b": 6.659, "c": 12.228}, "sites": [["Co", "2a", 0, 0, 0], ["Pd", "4h", 0, 0.2422, 0.5], ["Pd", "8l", 0, 0.2536, 0.1674], ["Zn", "2d", 0.5, 0, 0.5], ["Zn", "4i", 0, 0, 0.3311], ["Zn", "4j", 0.5, 0, 0.1599]], "relaxed_in": "r²SCAN", "starting_structure": "a calculated one from the Alexandria database"}, "ground_state": {"method": "r²SCAN", "program": "our DFT code", "energy_above_hull_meV_per_atom": 30, "magnetic_order": "ferromagnetic", "kind_of_order_is_decided_in_this_method": false}, "notes_on_the_results": {"notes": ["A run for this analysis departs from the ground state's: a moment differs by 0.25 μB. So one of the two isn't converged, or they are in different states. For that reason its figures, which follow, don't count as the crystal's values.", "Bader charges, in e, as each element's mean: Co +0.44, Pd −0.47 and Zn +0.47.", "The atoms' regions have mean volumes, in Å³, of: Co 11.5, Pd 16.6 and Zn 11.1.", "The remaining notes are on the crystal's structure and ground state.", "The magnetic order is undecided, since the lowest states are too close to rank with confidence.", "The magnetic order is in doubt, since the runs that ranked the orders may have filled the orbitals differently."]}, "run_times": {"this_property": ["Our DFT code, r²SCAN single point with Bader charges (12 atoms, 480 k-points, spin-polarised): 51 s on 16 vCPUs (AMD EPYC)."]}}